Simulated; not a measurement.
{"formula": "La5Nb2O12", "space_group": "C2/m", "property": "orbital make-up of the electronic states", "method": {"name": "r²SCAN, with Löwdin's projections of the states", "program": "our DFT code", "known_error": "In our tests on 61 crystals, our DFT code and VASP agreed within 0.05 eV on a centre and 1 point on a share nine times in ten, but another choice of orbitals often changes a share by 10 to 60% of itself, and typically moves a centre by 0.1 eV, or by 0.3 for an early metal's d and 0.7 for a metal's p."}, "notes": ["Our DFT code projects the states on free atoms' orbitals, made orthogonal by Löwdin's method, and our own script averages over energy, so counts and shares are approximate.", "A shell's centre is the mean energy of the middle 80% of its filled states, over all its element's atoms, and its marks are the means around their 10% and 90% points. Its count includes its share of the bonds, so a formally empty shell has one too.", "What a shell has below the lowest energy that is counted, as in the 2s bands of N, O and F, is left out, so its count can be short.", "Energies are from the valence-band top, and states are counted down to −12 eV. A shell may have gaps between its marks, so its centre is a mean and needn't be a level. Weight in a distant band can pull a mark far out, and the centre too.", "The shares of the highest filled and the lowest empty state are means over any states that are degenerate with them. Those within 0.3 eV can differ, since a flatter band nearby can outweigh that state.", "The rest of the states lies in shells that aren't named, such as most elements' outer s, or in no orbital, as between the atoms. Most metals' empty p shells aren't projected on, so their neighbours' counts and shares take in part of that weight.", "The d shell of La is wide enough to take in part of the neighbours' states, so its weight in the filled states can be too high.", "The f shell of La is empty in the free atom, so its count is mixed in from other states, and its weight in the filled states depends much on the projection.", "r²SCAN puts the empty f levels of La too low, so their share of the lowest empty states can be too high.", "The remaining notes are on the crystal's structure and ground state.", "r²SCAN can choose the wrong magnetic order, or give one to a crystal that really has none."], "caution": "The crystal's structure or ground state is in some doubt; see the notes after the results.", "structure": {"cell": {"a": 12.963, "b": 6.119, "c": 7.856, "beta": 107.49}, "sites": [["La", "2a", 0, 0, 0], ["La", "4i", 0.3078, 0, 0.1408], ["La", "4i", 0.3084, 0, 0.6691], ["Nb", "4h", 0, 0.2334, 0.5], ["O", "4i", 0.0016, 0, 0.6853], ["O", "4i", 0.4989, 0, 0.6722], ["O", "8j", 0.1561, 0.2495, 0.0789], ["O", "8j", 0.1577, 0.261, 0.5776]], "relaxed_in": "r²SCAN", "starting_structure": "a calculated one from the Alexandria database"}, "values": {"filled_shells": {"La 5d": {"electrons_per_atom": 1.1, "centre_eV": -4.2, "lower_mark_eV": -5.9, "upper_mark_eV": -3.0}, "La 4f": {"electrons_per_atom": 0.2, "centre_eV": -3.3, "lower_mark_eV": -4.9, "upper_mark_eV": -2.6}, "Nb 4d": {"electrons_per_atom": 2.7, "centre_eV": -5.33, "lower_mark_eV": -6.5, "upper_mark_eV": -1.0}, "O 2p": {"electrons_per_atom": 4.8, "centre_eV": -3.99, "lower_mark_eV": -5.9, "upper_mark_eV": -2.7}}, "shares_within_0.3_eV_of_the_valence_band_top_percent": {"Nb 4d": 70, "O 2p": 22, "La 5d": 3, "La 4f": 1, "the rest": 4}, "shares_within_0.3_eV_of_the_conduction_band_bottom_percent": {"Nb 4d": 74, "O 2p": 18, "La 5d": 4, "La 4f": 3, "the rest": 3}, "shares_of_the_highest_filled_state_percent": {"Nb 4d": 70, "O 2p": 23, "La 5d": 2, "La 4f": 1, "the rest": 3}, "shares_of_the_lowest_empty_state_percent": {"Nb 4d": 75, "O 2p": 16, "La 5d": 4, "La 4f": 2, "the rest": 3}}, "ground_state": {"method": "r²SCAN", "program": "our DFT code", "energy_above_hull_meV_per_atom": 12, "magnetic_order": "antiferromagnetic"}, "notes_on_the_results": {"notes": ["The remaining notes are on the crystal's structure and ground state.", "Where a spin is spread over several atoms, as here, the gap in r²SCAN was typically about half of HSE06's in our tests."]}, "run_times": {"this_property": ["Our DFT code, r²SCAN single point with density of states (38 atoms, 36 k-points, 336-point k-mesh for the density of states, spin-polarised): 4.2 min on 16 vCPUs (AMD EPYC)."]}}